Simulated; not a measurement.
{"material": "amorphous Ge₁₅Se₈₅", "nominal_atomic_percent": {"Ge": 15.0, "Se": 85.0}, "how_its_cells_were_made": "A learned potential (a NEP) cooled 6 melts of about 100 atoms (starting temperature 1200 K) at 0.7 K/ps, under 0.3 GPa, and another, PET-MAD, annealed them. VASP, in r²SCAN+rVV10 without spin, then relaxed each glass's atoms and volume at 0 K. The melts were cooled under a load, which was chosen to bring six trial glasses near their measured densities. So fast a quench leaves more disorder than a real glass has, and the composition may really crystallise or unmix.", "cell": "Number 4 of 6. One cell's values scatter about the glass's.", "atoms_in_the_cell": {"Ge": 15, "Se": 85}, "structure": {"method": "A learned potential's quench, last relaxed in r²SCAN+rVV10 by our DFT code.", "cubic_cell_side_angstrom": 14.482, "positions_angstrom": {"Ge": [[9.7, 13.25, 7.05], [5.03, 8.31, 10.91], [2.9, 6.74, 13.32], [11.83, 9.27, 11.99], [6.08, 4.95, 7.8], [4.82, 1.26, 11.94], [5.0, 1.73, 6.44], [2.68, 14.0, 7.98], [11.8, 12.28, 14.43], [11.54, 8.87, 0.86], [8.07, 6.01, 5.22], [0.62, 11.34, 8.59], [13.0, 3.28, 7.81], [3.39, 0.05, 4.55], [8.79, 12.72, 10.06]], "Se": [[12.13, 5.74, 10.0], [9.38, 6.01, 7.22], [0.69, 4.87, 3.55], [5.94, 4.51, 1.95], [13.84, 5.69, 14.06], [6.95, 2.8, 7.23], [11.47, 10.97, 1.92], [10.68, 14.32, 0.42], [8.61, 4.79, 13.8], [3.65, 1.64, 8.4], [8.46, 13.62, 0.83], [13.62, 3.35, 0.33], [5.95, 12.74, 2.41], [1.64, 1.82, 13.52], [4.09, 5.16, 9.09], [12.11, 2.85, 12.13], [5.76, 5.92, 5.67], [7.81, 1.5, 10.03], [3.86, 7.48, 8.95], [13.23, 1.37, 10.82], [14.18, 10.5, 5.25], [0.64, 13.04, 2.86], [2.24, 5.28, 5.24], [11.72, 7.07, 2.41], [3.36, 2.75, 0.33], [4.92, 1.01, 14.33], [13.57, 8.26, 5.32], [12.74, 5.65, 7.73], [2.46, 10.71, 7.19], [1.19, 8.0, 1.99], [8.17, 8.09, 4.03], [5.55, 9.28, 1.11], [10.15, 7.6, 12.22], [6.41, 2.91, 11.24], [4.98, 12.34, 13.99], [4.73, 5.26, 12.84], [8.29, 13.73, 3.21], [7.53, 13.02, 8.06], [14.08, 14.44, 1.34], [3.72, 2.45, 4.54], [7.54, 5.92, 1.11], [7.79, 6.11, 8.96], [5.29, 13.73, 10.75], [6.35, 10.51, 2.99], [7.71, 9.27, 6.03], [13.34, 8.9, 13.77], [2.66, 2.19, 11.43], [10.96, 12.91, 9.05], [10.63, 0.14, 3.81], [11.59, 3.68, 1.49], [3.37, 8.93, 12.55], [11.08, 11.53, 12.24], [0.88, 5.79, 12.33], [3.03, 13.27, 2.57], [5.51, 14.09, 5.55], [1.51, 14.03, 5.93], [2.35, 9.79, 2.94], [9.71, 2.97, 0.25], [9.79, 0.86, 5.88], [8.31, 10.57, 11.02], [2.89, 6.56, 1.2], [13.35, 2.46, 5.63], [4.06, 12.05, 8.26], [10.31, 11.66, 5.41], [9.42, 8.61, 14.21], [6.43, 9.85, 9.7], [10.53, 3.84, 10.34], [13.97, 13.09, 13.89], [13.17, 11.4, 7.19], [8.83, 0.04, 11.66], [6.4, 6.72, 11.99], [3.76, 8.67, 4.47], [3.78, 12.41, 11.97], [0.47, 9.79, 10.43], [12.88, 8.8, 9.92], [6.53, 10.53, 13.89], [10.8, 2.47, 8.46], [1.0, 13.48, 9.6], [13.09, 4.57, 4.59], [9.06, 4.23, 3.92], [9.82, 9.83, 6.84], [7.21, 2.98, 3.39], [11.36, 8.19, 4.46], [2.26, 7.55, 5.91], [0.14, 2.68, 9.42]]}}, "density": {"method": "The volume that VASP's r²SCAN+rVV10 gave after the learned potential's quench.", "known_error": "It was about 4% under the measured density in 32 chalcogenide glasses and films.", "g_per_cm3": 4.27}, "thermal_conductivity": {"method": "Calculated by the harmonic theory of Allen and Feldman, in r²SCAN+rVV10 without spin, by our plane-wave PAW DFT code. That relaxed the cell's atoms again at its volume, to 0.003 eV/Å, and found its force constants by perturbation theory, at 300 eV and Γ. They were interpolated to 4×4×4 wavevectors, with the long-ranged forces of the Born charges. A mode's diffusivity sums its couplings to the others by the heat flux, and we gave that sum's delta function a Gaussian's standard deviation of 0.37 meV, which is four spacings of the lower half of the modes. The modes have Bose–Einstein statistics, and the structure is frozen at every temperature. Anharmonicity, the long free paths of sound waves, any electrons' heat and a film's interfaces are left out.", "known_error": "It usually reads low, and it failed its check on changes. For about 35 chalcogenide glasses and films at room temperature, it gave a median of about 0.75 of the measured value, and 0.6 to 1.15 for eight in ten. Most bulk selenides read about 0.7, as did Ge₂Sb₂Te₅, the best-measured film, while one laboratory's films and two Te-rich glasses mostly read high. It followed the changes among bulk Ge–Ga–Se glasses, but among like tellurides it did worse than assuming none. Other temperatures are unchecked, and many such glasses soften or crystallise below 600 K.", "at_300_k_w_per_m_k": 0.127, "along_x_y_and_z_at_300_k_w_per_m_k": [0.122, 0.12, 0.139], "by_temperature_w_per_m_k": {"100 K": 0.117, "150 K": 0.122, "200 K": 0.125, "250 K": 0.126, "300 K": 0.127, "400 K": 0.128, "500 K": 0.128, "600 K": 0.128}}, "dielectric_response": {"method": "Perturbation theory in r²SCAN+rVV10 by our DFT code, on one shifted k-point, with the ions' part from the harmonic modes at Γ. One soft mode can dominate that part in a cell.", "known_error": "These weren't checked against measurements, and defect levels in a quenched cell's gap can inflate them. In 99 chalcogenide cells the electronic constant was a median 6% above that of a method in VASP, and the static one 9%. In this cell, the program warned that the k-points may be too few for this response.", "electronic_dielectric_constant": 7.41, "static_dielectric_constant": 10.8, "mean_born_charges_e": {"Ge": 2.41, "Se": -0.42}}, "run_times": ["r²SCAN+rVV10 relaxation, perturbation theory with a field and Allen–Feldman sums in our DFT code (100 atoms): 1,190 s on 16 vCPUs (AMD EPYC)."]}